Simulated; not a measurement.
{"subject": "Segregation of B in place of Si to the coincidence interface of tetragonal MoSi2(110) with Ti-terminated TiN(111)", "series": ["Guests in place of Si at the coincidence interface of tetragonal MoSi2(110) with Ti-terminated TiN(111), in which the guest changes", "B in place of Si at the interfaces of MoSi2 (C11b), in which the other material or the faces that meet changes"], "method": "Plane-wave PAW r²SCAN, at a cutoff of 510 eV, with no spin–orbit coupling, zero-point energy or entropy. The periodic cell has 135 sites and one guest for every 0.71 nm² of the interface, 9.0 Å from its images. Its size is fixed, and its second interface, whose atoms are held, is 13.6 Å away across the MoSi2. The learned potential PET-MAD proposed forms at the interface from 63 starts. r²SCAN relaxed 6 of those forms, mostly the likeliest to be lowest. The perfect crystal, in a cell of 81 sites, was searched likewise. Throughout, the perfect crystal included, the guest replaces one Si atom. It may prefer another sort of site, which isn't compared here. A guest beside a vacancy wasn't tried, and a large one may lie lower there. Nor was it tried on the sites of the TiN or inside that, where it may lie lower. Relaxations ran to 0.015 eV/Å, looser than the program's default, on 6 k-points with a Gaussian smearing of 0.25 eV. Each energy is a single point on 35 k-points, at a smearing of 0.15 eV, with a search for lower electronic states, extrapolated to no smearing. In those the program solves a few k-points and interpolates to the rest, which isn't its default, and the search's trials take a coarser mesh. The other cells' meshes are about as dense. The other methods are such single points on r²SCAN's lowest structures, scaled to their own volume of MoSi2: PBEsol (480 eV, lengths × 0.9978) and RPBE (480 eV, lengths × 1.0101). Neighbours are an element's atoms up to 1.25 times as far as its nearest. A segregation energy is a form's energy less that of the guest's lowest form in the perfect crystal, so a negative one means that the interface binds it. The perfect crystal's lowest form was also relaxed in r²SCAN in a cell of 432 sites. That changes its lowest energy by -0.05 eV in r²SCAN, -0.03 eV in PBEsol and -0.04 eV in RPBE, and the segregation energies count from there. Whether the guest would dissolve or precipitate isn't tested.", "known_errors": "In our tests on 6 cases at interfaces, twice the area moved the lowest segregation energy by 0.04 eV on average (8% of the mean size, and at most 0.11 eV), and the change in the work of separation by 0.07 eV on average (8% of the mean size, and at most 0.18 eV). Harder searches on other potentials found a form over 0.05 eV lower, in the bulk or at the interface, in none of 20 random cases, and on the faces in 4 of 20. None of those tests had a compound wire or SiO2. In MoSi2 and WSi2 a defect's energy can converge slowly with the cell's size. So a weak binding's sign may differ at a lower coverage. ", "lab_check": "Too few measurements could be compared to pass or fail our segregation energies at interfaces. Against the only one, a loosely measured enthalpy at Al's interface with Al₂O₃, r²SCAN bound the guest too weakly, by 57% of the measured size.", "clean_interface": {"method": "r²SCAN", "surface_cells_of_wire_and_partner": [4, 9], "angle_between_their_shortest_lattice_vectors_deg": 0.1, "wire_strain_percent": 0, "partner_principal_strains_percent": [0.9, 0.6], "wire_thickness_A": 13.6, "partner_thickness_A": 9.6, "wire_atoms_in_a_full_layer": 12, "wire_atoms_added_at_the_interface": 0, "wires_outer_layers": [{"atoms": 12, "spacing_from_the_partners_first_layer_A": 2.34}], "pairs_across_the_interface": {"Mo-N": {"shortest_A": 3.6}, "Mo-Ti": {"shortest_A": 2.52, "within_3.77_A": {"pairs_per_nm2": 24.0, "mean_A": 3.26}}, "Si-N": {"shortest_A": 3.49}, "Si-Ti": {"shortest_A": 2.47, "within_3.25_A": {"pairs_per_nm2": 19.8, "mean_A": 2.66}}}, "work_of_separation_J_m2": 4.33, "work_of_parting_one_layer_within_the_wire_J_m2": 3.93, "found_by": "learned potentials' searches over translations and the number of the wire's formula units, with the lowest forms relaxed in r²SCAN. The orientation and termination were chosen, and the interface was kept sharp."}, "in_the_perfect_crystal": [{"form": "in place of Si", "r²SCAN": {"site_without_the_guest": {"neighbours": "9 Si at a mean 2.88 Å and 5 Mo at a mean 2.60 Å", "Voronoi_volume_A3": 13.4}, "guest_to_neighbours_A": {"Si": [2.38, 2.61, 2.61, 2.61, 2.62], "Mo": [2.51, 2.51, 2.51, 2.51, 2.77]}, "guest_Voronoi_volume_A3": 12.7, "largest_move_of_the_host_A": 0.09, "guest_Bader_charge_e": -0.56, "guest_Hirshfeld_moment_muB": 0.0}, "PBEsol": {"guest_Hirshfeld_moment_muB": 0.0}, "RPBE": {"guest_Hirshfeld_moment_muB": 0.0}}], "at_the_interface": [{"form": "in place of Si, 1.4 Å from the plane (the tightest site)", "such_places_per_nm2": 1.41, "r²SCAN": {"site_without_the_guest": {"neighbours": "4 Mo at a mean 2.58 Å, 6 Si at a mean 2.70 Å and 1 Ti at a mean 2.47 Å", "Voronoi_volume_A3": 12.9}, "guest_to_neighbours_A": {"Mo": [2.29, 2.6, 2.6, 2.7], "Si": [2.32, 2.37, 2.44, 2.45], "Ti": [2.34]}, "guest_Voronoi_volume_A3": 11.4, "largest_move_of_the_host_A": 0.18, "guest_Bader_charge_e": -0.83, "guest_Hirshfeld_moment_muB": 0.0, "segregation_energy_eV": -0.91}, "PBEsol": {"guest_Hirshfeld_moment_muB": 0.0}, "RPBE": {"guest_Hirshfeld_moment_muB": 0.0}}, {"form": "in place of Si, 1.4 Å from the plane", "such_places_per_nm2": 1.41, "r²SCAN": {"site_without_the_guest": {"neighbours": "4 Mo at a mean 2.57 Å, 6 Si at a mean 2.72 Å and 1 Ti at a mean 2.47 Å", "Voronoi_volume_A3": 13.1}, "guest_to_neighbours_A": {"Mo": [2.3, 2.58, 2.58, 2.65], "Si": [2.3, 2.44, 2.51, 2.52], "Ti": [2.33]}, "guest_Voronoi_volume_A3": 11.6, "largest_move_of_the_host_A": 0.22, "guest_Bader_charge_e": -0.81, "guest_Hirshfeld_moment_muB": 0.0, "segregation_energy_eV": -0.81}}, {"form": "in place of Si, 0.5 Å from the plane", "such_places_per_nm2": 2.82, "r²SCAN": {"site_without_the_guest": {"neighbours": "4 Si at a mean 2.64 Å, 4 Mo at a mean 2.63 Å and 3 Ti at a mean 2.89 Å", "Voronoi_volume_A3": 14.1}, "guest_off_that_site_A": 0.92, "guest_to_neighbours_A": {"Si": [2.04], "Ti": [2.3, 2.33, 2.42], "Mo": [2.37, 2.37]}, "guest_Voronoi_volume_A3": 13.1, "largest_move_of_the_host_A": 0.16, "guest_Bader_charge_e": -1.37, "guest_Hirshfeld_moment_muB": 0.0, "segregation_energy_eV": -0.47}}, {"form": "in place of Si, 0.6 Å from the plane", "such_places_per_nm2": 1.41, "r²SCAN": {"site_without_the_guest": {"neighbours": "4 Si at a mean 2.66 Å, 4 Mo at a mean 2.63 Å and 3 Ti at a mean 2.88 Å", "Voronoi_volume_A3": 14.2}, "guest_off_that_site_A": 0.89, "guest_to_neighbours_A": {"Si": [2.05], "Mo": [2.35, 2.35], "Ti": [2.36, 2.36, 2.42]}, "guest_Voronoi_volume_A3": 13.2, "largest_move_of_the_host_A": 0.15, "guest_Bader_charge_e": -1.33, "guest_Hirshfeld_moment_muB": 0.0, "segregation_energy_eV": -0.42}}, {"form": "in place of Si, 3.5 Å from the plane", "such_places_per_nm2": 1.41, "r²SCAN": {"site_without_the_guest": {"neighbours": "5 Si at a mean 2.57 Å and 5 Mo at a mean 2.60 Å", "Voronoi_volume_A3": 13.0}, "guest_to_neighbours_A": {"Si": [2.29, 2.33, 2.64, 2.67, 2.67], "Mo": [2.45, 2.47, 2.49, 2.5, 2.87]}, "guest_Voronoi_volume_A3": 12.1, "largest_move_of_the_host_A": 0.22, "guest_Bader_charge_e": -0.61, "guest_Hirshfeld_moment_muB": 0.0, "segregation_energy_eV": -0.23}}, {"form": "in place of Si, 0.7 Å from the plane (the roomiest site)", "such_places_per_nm2": 1.41, "r²SCAN": {"site_without_the_guest": {"neighbours": "4 Mo at a mean 2.62 Å, 6 Si at a mean 2.85 Å, 3 Ti at a mean 2.91 Å and 3 N at a mean 3.94 Å", "Voronoi_volume_A3": 14.2}, "guest_off_that_site_A": 0.85, "guest_to_neighbours_A": {"Si": [2.05], "Mo": [2.32, 2.32, 2.82], "Ti": [2.44, 2.44, 2.51]}, "guest_Voronoi_volume_A3": 13.2, "largest_move_of_the_host_A": 0.1, "guest_Bader_charge_e": -1.2, "guest_Hirshfeld_moment_muB": 0.0, "segregation_energy_eV": -0.21}}], "lowest_form": {"segregation_energy_eV": {"r²SCAN": -0.91, "PBEsol": -0.79, "RPBE": -0.83}, "agreement": "The methods agree on the sign. In r²SCAN, PBEsol and RPBE the interface binds the guest. They span 0.12 eV, or 13% of the largest."}, "cohesion": {"method": "The cell is parted between its two materials by 13 Å of vacuum, with a dipole correction, and relaxed. The change in the work of separation is the guest's energy on the faces less that in its lowest form at the interface (Rice and Wang's measure), so a positive one strengthens it and a negative one embrittles it. This is ideal brittle parting, with no plasticity, and it matters only as far as the guest gathers there. r²SCAN relaxed 4 of the potential's forms on the faces. The two materials stay joined at the cell's second interface.", "lab_check": "This sort missed its lab check, of the sign of a guest's effect on adhesion. With the guest in the lowest form that counted on either face, r²SCAN (in some cases r²SCAN+rVV10) had the right sign in 12 of 13 cases where it lowers a measured adhesion, and in 6 of 11 where it raises one (3 of 11 before we found values on oxides' faces unsound, and stopped counting them). With the guest kept on the wire's face those were 9 of 13 and 9 of 11. Most of the measurements are loose, and a bare face can be far more reactive than a real one.", "doubts": ["Some of these results are doubtful; see the notes after them."], "with_the_guest_on_the_face_of_the_wire": {"form": "0.9 Å beneath the outermost plane of the face of MoSi2, with one Si site left empty 1.6 Å away", "r²SCAN": {"site_without_the_guest": {"neighbours": "4 Si at a mean 2.61 Å and 4 Mo at a mean 2.61 Å"}, "guest_off_that_site_A": 1.57, "guest_to_neighbours_A": {"Si": [2.0, 2.03, 2.03], "Mo": [2.31, 2.38, 2.53, 2.66]}, "guest_Voronoi_volume_A3": 13.0, "largest_move_of_the_host_A": 0.37, "guest_Bader_charge_e": -1.7, "guest_Hirshfeld_moment_muB": 0.0, "change_in_work_function_eV": 0.2, "segregation_energy_eV": -0.32}, "PBEsol": {"guest_Hirshfeld_moment_muB": 0.0}, "RPBE": {"guest_Hirshfeld_moment_muB": 0.0}, "change_in_work_of_separation_eV_per_guest": {"r²SCAN": 0.59, "PBEsol": 0.76, "RPBE": 0.6}, "at_this_coverage": {"r²SCAN": {"J_m2": 0.13, "percent_of_the_clean_work": 3.1}}, "agreement": "The methods agree on the sign. In r²SCAN, PBEsol and RPBE it raises the work of separation of the interface. They span 0.17 eV, or 22% of the largest."}, "with_the_guest_on_the_face_of_the_other_material": {"form": "1.4 Å beyond the outermost plane of the face of TiN, with one Si site left empty on the other face", "r²SCAN": {"site_without_the_guest": {"neighbours": "4 Si at a mean 2.61 Å and 4 Mo at a mean 2.61 Å"}, "guest_to_neighbours_A": {"Ti": [2.14, 2.14, 2.14]}, "largest_move_of_the_host_A": 0.07, "guest_Bader_charge_e": -1.34, "guest_Hirshfeld_moment_muB": 0.13, "change_in_work_function_eV": 0.23, "segregation_energy_eV": 0.23}, "PBEsol": {"guest_Hirshfeld_moment_muB": 0.04}, "RPBE": {"guest_Hirshfeld_moment_muB": 0.06}, "change_in_work_of_separation_eV_per_guest": {"r²SCAN": 1.15, "PBEsol": 1.46, "RPBE": 1.06}, "at_this_coverage": {"r²SCAN": {"J_m2": 0.26, "percent_of_the_clean_work": 6.0}}, "agreement": "The methods agree on the sign. In r²SCAN, PBEsol and RPBE it raises the work of this parting, which isn't the easiest. They span 0.40 eV, or 27% of the largest."}, "notes_on_the_results": {"doubts": ["In r²SCAN, PBEsol and RPBE, on the faces, the cell without the guest is magnetic, and the guest can change its moments.", "The clean MoSi2 parts more easily within itself, so this isn't where the joint would break, and its own atoms may also gain by staying on the other face."]}}, "structure": {"about": "The lowest form at the interface, relaxed in r²SCAN, in Å, from the guest outwards. The interface is normal to z.", "cell": [[9.035, 0.0, 0.0], [4.496, 7.837, 0.0], [1.122, 0.65, 23.159]], "atoms": "B 0.00 0.00 0.00; Mo 1.07 0.62 -1.93; Si -1.15 -0.67 -1.90; Ti -0.04 -0.03 2.34; Si 2.02 1.17 0.43; Si -2.12 1.13 0.41; Si -0.07 -2.41 0.41; Mo -0.06 2.58 0.25; Mo 2.21 -1.34 0.25; Mo -2.33 -1.35 0.25; Si -1.18 1.94 -1.94; Si 1.09 -1.99 -1.94; Si 1.07 3.23 -1.94; Si 3.34 -0.68 -1.94; Ti 1.48 2.58 2.60; Ti 2.98 0.00 2.60; Mo -3.43 0.63 -1.93; Mo -1.16 -3.29 -1.93; Ti -1.60 2.58 2.59; Ti 1.44 -2.67 2.59; Ti -1.53 -2.65 2.64; Ti -3.06 -0.01 2.64; N -0.06 1.70 3.72; N 1.45 -0.90 3.72; N -1.54 -0.89 3.73; Si -0.03 -0.02 -4.20; Si 3.34 1.93 -1.86; Si -3.39 -1.97 -2.00; Si 2.22 3.91 0.37; Si 4.50 -0.02 0.37; Si 2.21 1.28 -4.21; Mo -0.05 2.58 -4.22; Mo 2.22 -1.33 -4.22; Si -2.32 1.27 -4.20; Si -0.05 -2.65 -4.20; Mo -2.30 -1.33 -4.22; N 2.94 1.70 3.82; N -0.04 -3.49 3.81; N -3.05 1.71 3.81; Mo 4.48 2.59 0.34; Ti 1.45 0.84 4.94; Si -4.54 -2.63 0.07; Ti -1.55 0.84 4.95; Ti -0.05 -1.76 4.95; Ti -4.58 -2.65 2.54; Ti 4.46 2.59 2.85; N -4.57 -0.90 3.75; N -3.05 -3.51 3.75; Ti -0.06 3.47 4.91; Ti 2.98 -1.77 4.91; Ti -3.07 -1.78 4.92; Si -4.55 -0.01 -4.20; Si -2.27 -3.94 -4.20; N -0.05 -0.03 6.20; Mo 1.08 0.63 -6.47; Si -1.19 -0.69 -6.47; Mo 4.46 2.58 -4.20; Si 5.58 3.23 -1.88; Ti 4.46 0.82 5.01; Ti 2.93 3.46 5.01; Si -4.57 -2.65 -4.23; N 1.44 2.56 6.21; N 2.94 -0.03 6.21; Si -1.17 1.95 -6.49; Si 1.11 -1.98 -6.49; Mo -5.70 -3.30 -1.98; N -1.55 2.57 6.21; N 1.45 -2.62 6.21; N -1.54 -2.62 6.21; N -3.04 -0.03 6.21; Si 1.06 3.24 -6.49; Si 3.34 -0.69 -6.49; Mo -3.43 0.63 -6.48; Mo -1.16 -3.29 -6.48; Si 3.36 1.94 -6.46; Si -3.42 -1.98 -6.47; Ti -0.05 1.72 7.45; Ti 1.46 -0.90 7.45; Ti -1.56 -0.90 7.46; Si 6.74 3.90 0.35; N -6.07 -3.52 3.74; N 4.47 2.59 6.25; N -4.56 -2.64 6.17; Ti 2.97 1.72 7.49; Ti -0.04 -3.51 7.51; Ti -3.07 1.71 7.51; Ti 5.99 3.47 5.01; Si -0.02 -0.01 -8.70; Ti -3.03 -3.52 7.42; Ti -4.56 -0.88 7.42; N 1.45 0.84 8.68; N -1.56 0.84 8.69; N -0.04 -1.77 8.69; Si -6.81 -3.94 -4.23; Si 2.19 1.27 -8.70; Mo -2.31 -1.34 -8.73; Si 5.59 3.23 -6.47; Mo -0.05 2.59 -8.77; Mo 2.22 -1.34 -8.77; Si -0.04 -2.64 -8.76; Si -2.31 1.28 -8.76; Mo -5.68 -3.29 -6.49; N -0.06 3.44 8.61; N 2.95 -1.76 8.61; N -3.04 -1.76 8.61; N 4.47 0.84 8.67; N 2.95 3.46 8.67; Si -4.56 -0.03 -8.76; Si -2.29 -3.94 -8.76; Ti -0.06 -0.03 9.91; Mo 4.48 2.60 -8.74; Ti -6.08 -3.52 7.42; Ti 1.44 2.60 9.78; Ti 2.97 -0.05 9.78; Si -4.56 -2.64 -8.82; Ti -1.55 2.61 9.83; Ti 1.50 -2.64 9.83; Ti -3.08 -0.06 9.82; Ti -1.58 -2.64 9.82; Si -1.15 -0.67 -10.78; Ti -4.56 -2.64 9.59; Mo 1.09 0.63 -10.96; N 5.97 3.46 8.67; Ti 4.48 2.59 9.89; Si -1.15 1.86 -11.13; Si 1.05 -1.92 -11.13; Si 3.32 1.92 -10.80; Mo -1.16 -3.30 -10.98; Mo -3.44 0.63 -10.98; Si 3.32 -0.65 -11.10; Si 1.09 3.20 -11.10; Si -3.36 -1.94 -11.12; Si -6.80 -3.94 -8.81; Si 5.56 3.22 -11.09; Mo -5.68 -3.29 -11.05"}, "run_times": ["relaxations with the learned potential PET-MAD, which propose the guest's sites, 3 runs (81 to 135 atoms): 61 to 307 s each on 16 vCPUs (AMD EPYC, Intel Xeon).", "r²SCAN relaxation, 11 runs (81 to 135 atoms): 67 to 522 s each on 8 vCPUs (AMD EPYC, Intel Xeon).", "r²SCAN single point, with a search for lower electronic states, in the DFT code, 4 runs (81 atoms): 231 to 540 s each on 8 vCPUs (AMD EPYC, Intel Xeon).", "PBEsol stresses of the perfect crystal, for its lattice, in the DFT code (3 atoms): 20 s on 16 vCPUs (AMD EPYC).", "PBEsol single point, with a search for lower electronic states, in the DFT code, 4 runs (81 atoms): 78 to 196 s each on 8 vCPUs (AMD EPYC).", "RPBE stresses of the perfect crystal, for its lattice, in the DFT code (3 atoms): 19 s on 16 vCPUs (AMD EPYC).", "RPBE single point, with a search for lower electronic states, in the DFT code, 4 runs (81 atoms): 85 to 504 s each on 8 vCPUs (AMD EPYC, Intel Xeon).", "r²SCAN single point, with a search for lower electronic states, in the DFT code, 5 runs (135 atoms): 37 to 149 s each on one H200.", "r²SCAN single point, with a search for lower electronic states, in the DFT code, 6 runs (135 atoms): 365 to 494 s each on 16 vCPUs (AMD EPYC).", "PBEsol single point, with a search for lower electronic states, in the DFT code (135 atoms): 254 s on 16 vCPUs (AMD EPYC).", "PBEsol single point, with a search for lower electronic states, in the DFT code, 5 runs (135 atoms): 19 to 54 s each on one H200.", "RPBE single point, with a search for lower electronic states, in the DFT code (135 atoms): 278 s on 16 vCPUs (AMD EPYC).", "RPBE single point, with a search for lower electronic states, in the DFT code, 4 runs (135 to 432 atoms): 19 to 44 s each on one H100.", "r²SCAN relaxation, 5 runs (135 atoms): 23 to 44 s each on one H200.", "r²SCAN relaxation (135 atoms): 1,063 s on 16 vCPUs (AMD EPYC).", "RPBE single point, with a search for lower electronic states, in the DFT code, 3 runs (135 atoms): 49 to 56 s each on one H200.", "rev-vdW-DF2 stresses of the perfect crystal, for its lattice, in the DFT code (3 atoms): 36 s on 16 vCPUs (Intel Xeon).", "rev-vdW-DF2 single point, with a search for lower electronic states, in the DFT code, 2 runs (81 atoms): 101 to 112 s each on 8 vCPUs (AMD EPYC).", "r²SCAN relaxation (432 atoms): 19 s on one H100.", "r²SCAN single point, with a search for lower electronic states, in the DFT code, 2 runs (432 atoms): 49 to 69 s each on one H100.", "PBEsol single point, with a search for lower electronic states, in the DFT code, 2 runs (432 atoms): 21 to 35 s each on one H100.", "rev-vdW-DF2 single point, with a search for lower electronic states, in the DFT code, 2 runs (432 atoms): 21 to 34 s each on one H100."]}